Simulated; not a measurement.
{"formula": "C16H16CoN2O4", "space_group": "P-1", "property": "band gap", "method": {"name": "HSE06, without phonons or spin–orbit coupling", "program": "dft", "known_error": "In our tests on 44 magnetic insulators of 3d metals, HSE06 missed the measured gap, mostly an edge of absorption, by 0.7 eV on average, and was usually too wide."}, "notes": ["Whether the gap is direct is judged in the zone of the magnetic cell, which is twice as large as the crystal's primitive cell and folds its bands.", "Excitations within a partly filled d shell can absorb light far below this gap.", "The remaining notes are on the crystal's structure and ground state.", "r²SCAN+rVV10 can choose the wrong magnetic order, or give one to a crystal that really has none."], "values": {"band_gap_eV": 2.91, "gap_type": "indirect, but nearly direct", "least_direct_gap_eV": 2.93}, "structure": {"cell": {"a": 7.815, "b": 9.339, "c": 10.459, "alpha": 110.61, "beta": 92.48, "gamma": 101.41}, "sites": [["N", "2i", 0.1417, 0.1723, 0.3247], ["N", "2i", 0.159, 0.7922, 0.9628], ["H", "2i", 0.0436, 0.9666, 0.6099], ["H", "2i", 0.0332, 0.3611, -0.0091], ["H", "2i", 0.0583, 0.7597, 0.3891], ["H", "2i", 0.0562, 0.5823, 0.2106], ["H", "2i", 0.2556, 0.2544, 0.7216], ["H", "2i", 0.325, 0.3293, 0.2765], ["H", "2i", 0.3293, 0.5531, 0.4919], ["H", "2i", 0.355, 0.7196, 0.6771], ["H", "2i", 0.3603, 0.9202, 0.8977], ["H", "2i", 0.3341, 0.0079, 0.6498], ["H", "2i", 0.354, 0.5832, 0.2027], ["H", "2i", 0.3673, 0.3883, 0.9738], ["H", "2i", 0.464, 0.123, 0.5702], ["H", "2i", 0.491, 0.5995, 0.3481], ["H", "2i", 0.5048, 0.2582, 0.9563], ["H", "2i", 0.4687, 0.5126, 0.818], ["Co", "2i", 0.1594, 0.9853, 0.1424], ["C", "2i", 0.037, 0.5276, 0.8073], ["C", "2i", 0.0299, 0.2687, 0.5416], ["C", "2i", 0.0369, 0.151, 0.4177], ["C", "2i", 0.0487, 0.6514, 0.931], ["C", "2i", 0.1378, 0.4188, 0.5744], ["C", "2i", 0.144, 0.547, 0.7077], ["C", "2i", 0.2294, 0.1603, 0.9388], ["C", "2i", 0.2433, 0.316, 0.3544], ["C", "2i", 0.2444, 0.4402, 0.4756], ["C", "2i", 0.2618, 0.6926, 0.7434], ["C", "2i", 0.2658, 0.8094, 0.8699], ["C", "2i", 0.3818, 0.2702, 0.9114], ["C", "2i", 0.3887, 0.2601, 0.763], ["C", "2i", 0.397, 0.9181, 0.2695], ["C", "2i", 0.4409, 0.1106, 0.6686], ["C", "2i", 0.4895, 0.5935, 0.242], ["O", "2i", 0.0968, 0.0986, 0.8493], ["O", "2i", 0.243, 0.1455, 0.0539], ["O", "2i", 0.245, 0.8354, 0.2596], ["O", "2i", 0.4193, 0.0271, 0.2216]], "relaxed_in": "r²SCAN+rVV10", "starting_structure": "a measured one from the Crystallography Open Database"}, "ground_state": {"method": "r²SCAN+rVV10", "program": "dft", "energy_above_hull_meV_per_atom": 158, "band_gap_eV": 1.25, "magnetic_order": "antiferromagnetic"}, "notes_on_the_results": {"notes": ["The remaining notes are on the crystal's structure and ground state.", "Its volume ends 5% smaller than in the measured structure from which it began. The calculation leaves out thermal and zero-point expansion."]}, "run_times": {"this_property": ["HSE06 single point with band energies (156 atoms, 4 k-points, bands at 1 k-point, spin-polarised): 2.0 min on 32 vCPUs (AMD EPYC)."]}}